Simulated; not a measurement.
{"formula": "MnC6H2O4N2·2H2O", "space_group": "P-1", "property": "electronic permittivity and Born charges", "method": {"name": "HSE06 perturbation theory, with the ions held, on the structure from r²SCAN+rVV10, in its magnetic order", "program": "dft", "known_error": "In our tests of HSE06 on 15 magnetic insulators, beside four in which it gave no value or didn't finish, the electronic permittivity was typically 6% from the measured one, and no crystal's mean error was much over 10%, except in two compounds of Eu, whose values were 20 and 51% too high, but no tested crystal was molecular or hydrogen-bonded or was made of layers or chains."}, "notes": ["The indices and the reflectance, at normal incidence, hold well below the gap and above the vibrations, and the polarisability is by Clausius and Mossotti's relation. A single permittivity is a mean over directions, and the single index and the reflectance follow from the mean electronic permittivity. The principal indices are listed lowest first, and the birefringence is their spread.", "Tensors have x along a and y in the plane of a and b, and a Born tensor is that of the atom at its site's listed position, with a row for each direction of the field. An element's sites are numbered in the structure's order.", "The structure's stability wasn't tested in HSE06.", "The remaining notes are on the crystal's structure and ground state.", "Without a U, the gap in r²SCAN+rVV10 of a compound with moments on an open d shell can be several times too narrow.", "r²SCAN+rVV10 can choose the wrong magnetic order, or give one to a crystal that really has none."], "caution": "Some of these results are doubtful; see the notes after them.", "values": {"electronic_permittivity": 2.85, "refractive_index": 1.69, "principal_refractive_indices": [1.469, 1.728, 1.842], "birefringence": 0.373, "reflectance_below_the_gap": 0.065, "electronic_polarisability_Å3_per_formula_unit": 17.9, "electronic_permittivity_tensor": [[2.92, -0.46, -0.36], [-0.46, 2.61, -0.14], [-0.36, -0.14, 3.01]], "born_charges_e": [{"site": "Mn", "mean": 2.36, "tensor": [[1.95, 0.08, 0.1], [0.03, 2.46, -0.29], [0.4, -0.66, 2.66]]}, {"site": "C1", "mean": -0.02, "tensor": [[-0.1, 0.54, -0.32], [0.12, -0.11, 0.37], [0.35, -0.28, 0.15]]}, {"site": "C2", "mean": -0.03, "tensor": [[-0.14, -0.08, 0.65], [0.17, 0.25, -0.41], [0.11, 0.06, -0.18]]}, {"site": "C3", "mean": 1.85, "tensor": [[1.68, -0.85, -0.33], [-0.85, 1.48, -0.79], [-0.46, -0.54, 2.39]]}, {"site": "O1", "mean": -1.54, "tensor": [[-1.28, 0.32, 0.32], [0.22, -1.14, 0.67], [0.41, 0.52, -2.19]]}, {"site": "O2", "mean": -1.41, "tensor": [[-1.58, 0.77, 0.12], [0.93, -1.53, 0.08], [0.01, 0.18, -1.11]]}, {"site": "O3", "mean": -1.35, "tensor": [[-1.56, 0.15, 0.25], [0.14, -1.2, -0.24], [0.2, -0.18, -1.28]]}, {"site": "N", "mean": -0.34, "tensor": [[-0.11, -0.28, 0.06], [-0.15, -0.24, 0.12], [-0.13, 0.3, -0.68]]}, {"site": "H1", "mean": 0.22, "tensor": [[0.22, -0.06, 0.07], [-0.05, 0.21, -0.05], [0.08, -0.09, 0.23]]}, {"site": "H2", "mean": 0.68, "tensor": [[1.02, 0.02, -0.48], [0.02, 0.24, -0.02], [-0.5, 0.02, 0.77]]}, {"site": "H3", "mean": 0.76, "tensor": [[0.89, -0.57, -0.39], [-0.58, 0.81, 0.42], [-0.25, 0.34, 0.58]]}]}, "structure": {"cell": {"a": 4.892, "b": 6.432, "c": 7.274, "alpha": 101.4, "beta": 102.89, "gamma": 111.92}, "sites": [["Mn", "1a", 0, 0, 0], ["C", "2i", 0.0946, 0.8747, 0.3823], ["C", "2i", 0.1034, 0.8559, 0.5707], ["C", "2i", 0.216, 0.7414, 0.2531], ["O", "2i", 0.194, 0.7683, 0.0827], ["O", "2i", 0.3339, 0.6225, 0.3245], ["O", "2i", 0.455, 0.2949, 0.1326], ["N", "2i", 0.01, 0.9823, 0.6878], ["H", "2i", 0.193, 0.7423, 0.6275], ["H", "2i", 0.4025, 0.6819, 0.9457], ["H", "2i", 0.4419, 0.4411, 0.1945]], "relaxed_in": "r²SCAN+rVV10", "starting_structure": "a measured one from the Crystallography Open Database"}, "ground_state": {"method": "r²SCAN+rVV10", "program": "dft", "energy_above_hull_meV_per_atom": 161, "magnetic_order": "antiferromagnetic"}, "notes_on_the_results": {"notes": ["Where the gap without exact exchange is narrow or closed, as it is here, HSE06's electronic permittivity can be far off.", "The remaining notes are on the crystal's structure and ground state.", "Its volume ends 7% smaller than in the measured structure from which it began. The calculation leaves out thermal and zero-point expansion."]}, "run_times": {"this_property": ["HSE06 single point (42 atoms, 24 k-points, spin-polarised): 89 s on 16 vCPUs (Intel Xeon).", "HSE06 DFPT permittivity and Born charges with their ground state (42 atoms, 24 k-points, further k-points of its own for the field's response, spin-polarised): 12 min on 32 vCPUs (Intel Xeon).", "Together these used 6.9 vCPU-hours."]}}